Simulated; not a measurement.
{"defect": "a dangling bond on O, backed by two Hf", "passivant": "H", "place": "1.5 Å into the amorphous HfO₂ from interface 1, monolayer WSe₂ under amorphous HfO₂", "stack": "amorphous HfO₂ on monolayer WSe₂", "series": ["one dangling bond's passivants (at H204, a dangling bond on O, backed by two Hf) in a stack of amorphous HfO₂ on monolayer WSe₂, by the passivant", "H on the dangling bonds in a stack of amorphous HfO₂ on monolayer WSe₂"], "model": "The clean cell has 210 atoms and is 13.2 × 11.4 Å in the plane. It repeats 6 Å of monolayer WSe₂ and 14 Å of amorphous HfO₂, with no vacuum. The periodic stack alternates unstrained monolayer WSe₂ with amorphous HfO₂, whose outermost O atoms are 12 Å apart, across van der Waals gaps. Two Se atoms have weak bonds, of 3.2 and 3.3 Å, to exposed Hf. The oxide's faces have 2.7 hydroxyl groups per nm². The oxide was melted and quenched alone, between flat walls, on the learned potential NEP89, and then annealed on the learned potential PET-MAD, while a restraint kept the film from polarising along the normal. This one was chosen from 8 that r²SCAN+rVV10 relaxed, by their energies, gaps, built-in fields and odd coordinations. r²SCAN+rVV10 aged it by keeping whichever of 126 local disturbances lowered it, and relaxed its atoms and its period. It is one model of many possible local structures.", "method": "Plane-wave PAW DFT in our DFT code, with waves that fade out about a cutoff of 510 eV and end at 561, the one k-point (¼, ¼, ¼) and 0.01 eV of Gaussian smearing. The meta-GGA r²SCAN and the screened hybrid HSE06 each relaxed all the atoms, at a fixed lattice. In this stack r²SCAN has rVV10 and HSE06 has D3(BJ), and the others have no dispersion. In the model that corrects for periodic images, the sheet has its bulk crystal's permittivities over one layer's spacing, and a further 0.6 Å of vacuum, with smoothed edges, parts it from the insulator on each side. That width was fitted to the far atoms' potentials in 58 charged states of such stacks with glasses, and in five with h-BN. The learned potential PET-MAD, which knows no charge, relaxed 10 starts of the bare defect and 14 with the passivant, and proposed their forms. Rough neutral single points, and then the relaxed states' orbitals, suggested which charges could be stable with the Fermi level between about -1.6 and 3.2 eV on HSE06's scale below. No charge past ±4 was tried, nor past ±2 in a cell that differs from the clean one only by an O atom or an added H. r²SCAN relaxed the likeliest forms, and any that were built by rule, with the charge 0 or −1 when bare and 0 with the passivant. In each charge that the passivated one held, it also relaxed any new form among the lowest two that another learned potential found from those forms and 32 or more distortions. For the bare neutral, HSE06 also had three starts with the O pushed 0.45 Å aside. HSE06 relaxed the lowest of them, and further starts. Each charge's lowest state was then solved again with a free spin and a search for lower electronic states. A charge counts only if it stays at the defect, and its periodic images are removed by this study's own solution of Komsa and Pasquarello's model for layered dielectrics. The single points are only of the charges that HSE06 holds. So small a cell can't show a shallow level. A layer's band edges are calculated apart, in the same functional on a k-mesh, and lined up by the potential at its inner atoms. They are the bulk material's, and lack a thin layer's confinement, though a monolayer's are those of the lone sheet. A crystal's have r²SCAN's shift from spin–orbit coupling, which nothing else has, and a glass's lie in the tails of its bands. No energy has vibrations or temperature.", "known_errors": "Against 10 measured activation energies of H₂'s reaction with dangling bonds and of the H's loss, with zero-point terms, HSE06 was 0.35 eV off on average (16% of their size). That missed our marks, but beat predicting no change between like cases. The others' mean misses were: HISS 0.36 eV (17%), r²SCAN 0.39 eV (18%). At the Si and Ge of a channel, its barriers counted from H₂ in the gas were on average 0.33 eV too low (21%), and its energies to free an H atom 0.48 eV too high (18%). Some of the measured barriers count from H₂ dissolved in the oxide, which could move that first error by 0.1 eV (6%) either way. Those are all in Si, SiGe, SiC or SiO₂, and no other material's, passivant's or step's energy was checked. r²SCAN's anharmonic X–H stretches were on average 2.6% from 12 measured ones, some of them on free surfaces. That failed our check, as it did no better between like cases than predicting no change. Against 10 measured levels of dangling bonds at Si and SiC under SiO₂, HSE06 was 0.58 eV off on average (28% of the gap). That failed our check, as it did no better between like cases than predicting no change. On Si its +1/0 levels were on average 0.31 eV too low (28%), and its 0/−1 levels 0.13 eV too high (12%). On SiC those of a C adatom over a second-layer C, which may not be the measured centre, were 2.01 eV too high (62%). Against 46 measured levels of main-group defects in bulk crystals, placed in the middle of such stacks' channels, HSE06 gave a value for 43, and was 0.13 eV off on average (7% of the gap). That missed our marks, but beat predicting no change between like cases. Against 24 measured levels of transition metals placed likewise, HSE06 was 0.18 eV off on average (13% of the gap). That passed our check. Against 9 measured levels in insulators, which are less surely assigned, HSE06 gave a value for 7, and was 0.54 eV off on average (8% of the insulator's calculated gap), mostly too low. That missed our marks, but beat predicting no change between like cases. Against 36 measured valence offsets at insulators, HSE06 was 0.73 eV off on average (36% of their size), mostly too low. That missed our marks, but beat predicting no change between like cases. HSE06's isotropic hyperfine couplings were a median of 22% from 9 measured ones. That missed our marks, but beat predicting no change between like cases. A 4×4 k-mesh moved r²SCAN's formation energies of seven defects by up to 0.03 eV (about 1%) in a stack on Si that is 12 Å wide, and a Si vacancy's by 0.18 eV (about 5%) in one of 11 Å. The search for forms had one round unless the method says two, and it can miss a lower one, above all in a glass. After one round, a harder search put some charge over 0.1 eV lower in r²SCAN in 18 of 70 random defects, by 0.55 eV on average (19% of those formation energies) and up to 1.3. After two, a third round did so in 8 of 50 others, by 0.47 eV on average (23% of those formation energies) and up to 1.0. A state with fewer than two unpaired electrons had our DFT code's light search for lower electronic states, and its standard one lowered none of 180 such states. In 139 defects, VASP's r²SCAN levels on the same structures differed by 0.02 eV on average (0.8% of the first layer's HSE06 gap). In 73 cases drawn at random, a wider search from another seed found a passivated form over 0.1 eV lower in r²SCAN for 21, by up to 3.44 eV (74% of its binding energy). In 69 cases, VASP's r²SCAN binding energy on the same structures differed by 0.03 eV on average (0.5%).", "notes": ["The passivated site is the clean stack's own, which was built round this H.", "In each charge the search preferred forms in which the passivant stays as a cap on that atom. One with other bonds can be lower.", "The lone interstitial: In HSE06's charge +1 it brings the new bond O151–H211. In HSE06's charge −1 it brings the new bonds Hf71–H211, Hf72–H211 and Hf73–H211.", "Bare: None of the other charges that were tried gave HSE06 a deep level in that range. This cell can't show a shallow level.", "Bare: The defect may have further levels in its own layer's wider gap, since a charge whose orbital lies in the bands of monolayer WSe₂ can't be kept on it here.", "With the passivant: No other charge was run, as no form had an orbital at the defect that could take one in that range. This cell can't show a shallow level.", "With the passivant: The defect may have further levels in its own layer's wider gap, since a charge whose orbital lies in the bands of monolayer WSe₂ can't be kept on it here."], "conventions": "Edges, levels and orbitals count from each functional's own valence edge of monolayer WSe₂, where that layer comes nearest to the bare defect, though a lone interstitial inside that layer counts from the edge at its own place. A built-in field makes that edge vary with depth, which moves any energy that changes the charge. A binding energy is what it takes to remove the passivant, and a reaction energy is negative where passivation gives energy off. An energy at an edge or at mid-gap has the Fermi level there in monolayer WSe₂, and each defect in its lowest held charge. Atoms keep their numbers in the clean stack, added ones follow those, and z runs across the layers. Each near atom is at its periodic image nearest the defect, so a bond may cross the cell's edge. An IAO charge is an atom's charge in our DFT code's intrinsic atomic orbitals.", "band_edges_eV": {"HSE06": {"monolayer WSe₂": {"valence": 0.0, "conduction": 1.75}, "amorphous HfO₂": {"valence": -2.36, "conduction": 3.2}}, "HISS": {"monolayer WSe₂": {"valence": 0.0, "conduction": 1.82}, "amorphous HfO₂": {"valence": -2.89, "conduction": 3.46}}, "TASK": {"monolayer WSe₂": {"valence": 0.0, "conduction": 1.49}, "amorphous HfO₂": {"valence": -1.87, "conduction": 3.45}}, "r²SCAN": {"monolayer WSe₂": {"valence": 0.0, "conduction": 1.41}, "amorphous HfO₂": {"valence": -1.81, "conduction": 2.61}}}, "binding_energy_eV": {"against a free H atom": {"at the valence edge": {"HSE06": 3.99, "HISS": 4.05, "r²SCAN": 3.67}, "at mid-gap": {"HSE06": 3.11, "HISS": 3.14, "r²SCAN": 2.96}, "at the conduction edge": {"HSE06": 2.24, "HISS": 2.24, "r²SCAN": 2.26}}, "against interstitial H, as found at one place 5.3 Å into the amorphous HfO₂": {"at the valence edge, where HSE06 gives that the charge +1": {"HSE06": 0.98, "r²SCAN": 0.95}, "at mid-gap, where HSE06 gives that the charge +1": {"HSE06": 0.98, "r²SCAN": 0.95}, "at the conduction edge, where HSE06 gives that the charge −1": {"HSE06": 0.51, "r²SCAN": 0.67}}}, "reaction_energy_at_mid-gap_eV": {"exchanging atoms with H₂ molecules": {"HSE06": -0.85, "HISS": -0.88, "r²SCAN": -0.63}}, "effect on the gap of monolayer WSe₂": {"bare, it has the charge −1 across the gap, as a fixed charge or an ionised acceptor; with the passivant, it is neutral across the gap": ["HSE06", "HISS", "r²SCAN"]}, "lowest_held_charges_as_the_Fermi_level_rises_through_that_gap": {"bare": {"HSE06": ["−1"], "HISS": ["−1"], "TASK": ["−1"], "r²SCAN": ["−1"]}, "passivated": {"HSE06": ["0"], "HISS": ["0"], "r²SCAN": ["0"]}}, "charge_transition_levels_eV": {"bare": "No deep level was found.", "passivated": "No deep level was found."}, "agreement_of_the_functionals": {"spread_of_the_binding_energy_at_mid-gap": "0.18 eV, or 6% of HSE06's binding energy", "all_give_the_reaction_with_the_elements_one_sign": true, "all_give_one_effect_on_the_gap": true}, "bare_at_mid-gap_in_HSE06": [{"charge": "−1", "net_spin_moment_mu_B": 0, "atoms": [{"atom": "O188", "bonds_angstrom": {"Hf64": 1.929, "Hf63": 1.985}, "bond_angles_degrees": [109.4], "iao_charge": -0.73, "iao_charge_in_the_clean_stack": -0.75}, {"atom": "Hf80", "bonds_angstrom": {"O156": 1.986, "O167": 2.017, "O175": 2.047, "O143": 2.085, "O134": 2.214, "O163": 2.308}, "iao_charge": 1.54, "iao_charge_in_the_clean_stack": 1.56}, {"atom": "O194", "bonds_angstrom": {"Hf52": 2.016, "Hf86": 2.091, "Hf63": 2.233, "Hf64": 2.739}, "bond_angles_degrees": [79.3, 82.7, 98.3, 106.0, 109.8, 143.7], "iao_charge": -0.78, "iao_charge_in_the_clean_stack": -0.79}], "new_bonds_angstrom": {"Hf64–O194": 2.74}, "broken_bonds_angstrom": {"Hf80–O194": 2.97}, "largest_move_of_a_host_atom_angstrom": {"within 5 Å": 0.41, "beyond": 0.14}, "included_correction_for_periodic_images_eV": 0.06}], "passivated_in_HSE06": [{"charge": "0", "net_spin_moment_mu_B": 0, "atoms": [{"atom": "O188", "bonds_angstrom": {"H204": 0.965, "Hf64": 2.09, "Hf63": 2.135}, "bond_angles_degrees": [107.5, 116.0, 124.8], "iao_charge": -0.75, "iao_charge_in_the_clean_stack": -0.75}, {"atom": "H204", "bonds_angstrom": {"O188": 0.965}, "iao_charge": 0.36, "iao_charge_in_the_clean_stack": 0.36}], "distances_across_the_defect_angstrom": {"O188–H204": 0.96}, "largest_move_of_a_host_atom_angstrom": {"within 5 Å": 0.02, "beyond": 0.03}, "included_correction_for_periodic_images_eV": 0.0, "near_atoms_angstrom": {"O188": [0.15, -0.17, 0.42], "H204": [-0.15, 0.17, -0.42], "Hf63": [-0.99, -1.77, 1.26], "Hf64": [0.85, 1.0, 2.01], "O165": [-2.44, -0.39, 0.22], "H203": [2.51, 0.56, -0.15], "Se24": [-0.61, -0.06, -2.66], "O159": [2.42, 1.24, 0.52], "O162": [-0.97, 2.05, 1.85], "O101": [0.51, -1.01, 2.72], "O150": [-0.53, -3.04, -0.21], "H206": [-3.15, -0.76, -0.31], "O194": [-1.88, -0.41, 2.73], "Hf86": [-2.98, 1.05, 1.64], "Se36": [2.68, -0.07, -2.64], "Se39": [1.04, 2.8, -2.61], "O136": [-0.17, -3.57, 2.23], "O109": [2.82, 0.55, 3.25], "Se27": [-2.25, 2.78, -2.56]}}], "hydrogen's_vibrations_in_r²SCAN": {"charge": "0", "stretches_with_only_that_bond's_atoms_moving_per_cm": [{"bond": "O188–H204", "length_angstrom": 0.969, "with_H": {"harmonic": 3609, "anharmonic_fundamental": 3370}, "with_D": {"harmonic": 2628, "anharmonic_fundamental": 2501}}], "harmonic_modes_of_its_H_with_all_other_atoms_held_per_cm": [517, 809, 3508], "their_zero_point_energy_eV": {"H": 0.3, "D": 0.212}}, "run_times": ["r²SCAN relaxation in our DFT code, 32 runs (209 to 211 atoms): 117 to 1,973 s each on 16 vCPUs (AMD EPYC, AMD EPYC 9755, Intel Xeon, Intel Xeon 6975P-C).", "search of the defect's forms with the learned potential PET-MAD, 5 runs (209 to 211 atoms): 134 to 390 s each on 16 vCPUs (AMD EPYC, Intel Xeon).", "r²SCAN single point with a search for lower states in our DFT code, 6 runs (209 to 211 atoms): 213 to 1,026 s each on 32 vCPUs (AMD EPYC, AMD EPYC 9755, Intel Xeon).", "r²SCAN rough single points on the proposed forms in our DFT code, 9 runs (209 to 211 atoms): 46 to 481 s each on 16 vCPUs (AMD EPYC, Intel Xeon, Intel Xeon 6975P-C, Intel Xeon Platinum 8259CL, Intel Xeon Platinum 8488C).", "HSE06 relaxation in our DFT code, 4 runs (209 to 210 atoms): 37 to 115 s each on one H200.", "HSE06 single point with a search for lower states in our DFT code, 2 runs (209 to 210 atoms): 63 to 66 s each on one H200.", "HSE06 relaxation in our DFT code, 3 runs (209 atoms): 74 to 173 s each on one H100.", "HISS single point with a search for lower states in our DFT code, 2 runs (209 to 210 atoms): 107 to 122 s each on one H200.", "TASK single point with a search for lower states in our DFT code, 2 runs (209 to 210 atoms): 364 to 628 s each on 32 vCPUs (AMD EPYC, Intel Xeon).", "relaxations with a learned potential, and not DFT, 8 runs (210 to 211 atoms): 7 to 16 s each on one shared H100.", "HSE06 relaxation in our DFT code, 5 runs (210 to 211 atoms): 468 to 1,737 s each on 32 vCPUs (AMD EPYC, Intel Xeon).", "HSE06 single point with a search for lower states in our DFT code, 4 runs (210 to 211 atoms): 2,539 to 3,563 s each on 32 vCPUs (Intel Xeon).", "HISS single point with a search for lower states in our DFT code (210 atoms): 3,198 s on 32 vCPUs (Intel Xeon).", "r²SCAN displacements of hydrogen in our DFT code (210 atoms): 713 s on 16 vCPUs (AMD EPYC)."]}